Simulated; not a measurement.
{"formula": "V2RhIr3", "space_group": "Cmmm", "property": "relaxed structure and formation energy", "method": {"name": "r²SCAN", "program": "dft", "known_error": "On magnetic metals in our tests, it missed measured formation enthalpies by 0.08 eV per atom and volumes by 2% on average. Its competing phases and elements may have used any of our builds. Put on one zero, their energies agreed within 0.13 meV per atom in nine of ten, but about one magnetic run in fifty ended in another state."}, "notes": ["A learned potential took the relaxation's first steps, and DFT finished it. No distortion of lower symmetry was looked for, except any that an order of spins or orbitals brings, so the crystal may be unstable against one.", "The values with spin–orbit coupling rest on a further run, with no atom moved and the spins started along c. All the others leave it out.", "The hull is built from a list of measured and predicted phases of these elements, in the same method. Most of those were relaxed by a learned potential and then loosely by DFT, which in a few left the potential's cell as it was.", "In our tests the cohesive energies of 22 transition metals missed by 0.4 eV per atom on average, and a compound carries its elements' errors in proportion.", "The states at the Fermi level are averaged over about 0.1 eV.", "A label such as Ir1 counts that element's sites, in the structure's order.", "The formation energy is relative to bcc V, fcc Rh and fcc Ir.", "Our list of phases has no other structure of this formula, so none was compared.", "r²SCAN can give a metal moments that are too large, or that the real one lacks, and can choose the wrong order."], "values": {"formation_energy_eV_per_atom": -0.517, "energy_above_hull_meV_per_atom": 25, "cohesive_energy_eV_per_atom": 6.54, "band_gap_eV": 0.0, "states_at_fermi_level_per_eV_per_atom": 0.63, "unenhanced_sommerfeld_coefficient_mJ_per_K2_per_mol_of_atoms": 1.49, "density_g_per_cm3": 15.76, "volume_Å3_per_atom": 13.73, "magnetic_order": "ferromagnetic", "kind_of_order_is_decided_in_this_method": true, "net_moment_μB_per_formula_unit": 0.84, "formation_energy_with_spin_orbit_eV_per_atom": -0.518, "band_gap_with_spin_orbit_eV": 0.0, "states_at_fermi_level_with_spin_orbit_per_eV_per_atom": 0.66, "dimensions_of_bonding": 3, "is_polar": false, "nearest_neighbours_Å": {"V–Ir": 2.63, "Rh–Ir": 2.67}, "neighbours": {"V": "8 Ir (2 at 2.63, 4 at 2.67 and 2 at 2.71 Å), 2 Rh at 2.67 Å and 2 V at 2.80 Å [cuboctahedron]", "Rh": "8 Ir (4 at 2.67 and 4 at 2.68 Å) and 4 V at 2.67 Å [cuboctahedron]", "Ir1": "4 V at 2.63 Å, 4 Rh at 2.67 Å and 4 Ir at 2.72 Å [cuboctahedron]", "Ir2": "6 V (4 at 2.67 and 2 at 2.71 Å), 2 Rh at 2.68 Å and 4 Ir (2 at 2.70 and 2 at 2.72 Å) [cuboctahedron]"}, "shortest_distances_of_other_pairs_Å": {"Rh–Rh": 3.72}, "lowest_mixture_of_other_formulas": [{"formula": "VIr3", "space_group": "P6_3/mmc", "share_of_atoms": 0.444, "formation_energy_eV_per_atom": -0.554, "structure_is_from": "the Materials Project"}, {"formula": "VIr", "space_group": "Cmmm", "share_of_atoms": 0.333, "formation_energy_eV_per_atom": -0.605, "structure_is_from": "the Materials Project"}, {"formula": "VRh3", "space_group": "P6_3/mmc", "share_of_atoms": 0.222, "formation_energy_eV_per_atom": -0.424, "structure_is_from": "the Materials Project"}], "energy_above_that_mixture_meV_per_atom": 25}, "structure": {"cell": {"a": 3.832, "b": 11.553, "c": 3.721}, "sites": [["V", "4i", 0, 0.3386, 0], ["Rh", "2a", 0, 0, 0], ["Ir", "2c", 0.5, 0, 0.5], ["Ir", "4j", 0, 0.1675, 0.5]], "relaxed_in": "r²SCAN", "before_relaxation": {"source": "a calculated one from the Alexandria database", "space_group": "Cmmm", "cell": {"a": 3.858, "b": 11.63, "c": 3.755}, "sites": [["V", "4i", 0, 0.3387, 0], ["Rh", "2a", 0, 0, 0], ["Ir", "2c", 0.5, 0, 0.5], ["Ir", "4j", 0, 0.168, 0.5]]}}, "notes_on_the_results": {"notes": ["The VIr₃ in the mixture lies 19 meV per atom below a measured form, which is in space group Pm-3m (COD 1538096).", "The VRh₃ in the mixture lies 9 meV per atom below a measured form, which is in space group Pm-3m (COD 1523066)."]}, "run_times": {"relaxation_and_ground_state": ["The learned potential PET-OMat, first guess at the structure, which DFT may not use (6 atoms): 8 s on 4 vCPUs (Intel Xeon).", "r²SCAN single point, 7 runs (6 atoms): from 9 s (96 k-points, spin-polarised) to 30 s (972 k-points, spin-polarised) on 4 vCPUs (AMD EPYC), summing to 2.1 min.", "r²SCAN single point, 7 runs (12 atoms, spin-polarised): from 9 s (300 k-points, light settings) to 19 s (540 k-points) on 16 vCPUs (AMD EPYC), summing to 95 s.", "r²SCAN relaxation, 4 runs (spin-polarised): from 10 s (6 atoms, 480 k-points, 5 steps) to 48 s (12 atoms, 540 k-points, 4 steps) on 16 vCPUs, summing to 91 s.", "r²SCAN single point (6 atoms, 540 k-points, spin-polarised, light settings): 2.8 min on 4 vCPUs (Intel Xeon).", "r²SCAN single point, 4 runs (12 atoms, spin-polarised, light settings): from 22 s (300 k-points) to 84 s (270 k-points) on 16 vCPUs (AMD EPYC), summing to 3.2 min.", "r²SCAN single point with band energies (6 atoms, 1,080 k-points, bands at 375 k-points, spin-polarised): 15 s on 16 vCPUs (AMD EPYC).", "r²SCAN single point with density of states (6 atoms, 256 k-points, 2,048-point k-mesh for the density of states, spin-polarised): 13 s on 16 vCPUs (AMD EPYC).", "r²SCAN+SOC single point with density of states (6 atoms, 256 k-points, 2,048-point k-mesh for the density of states): 26 s on 16 vCPUs (AMD EPYC).", "Together these used 2.2 vCPU-hours."]}}